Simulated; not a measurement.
{"formula": "La3PtTe2", "space_group": "I4/mmm", "property": "magnetic moments under pressure", "method": {"name": "r²SCAN+rVV10, from cells of slightly less and more volume with the shape and atoms relaxed, at 0 K", "program": "dft", "known_error": "In our tests of r²SCAN on three strongly magnetic metals, the net moment's fall with pressure was within 12% of the measured one in two of them, but three times too small in YFe₂, and in 29 crystals whose d ln m/d ln V was 1 or more, another meta-GGA found no magnetic order in half, and typically differed by a factor of two in the rest."}, "notes": ["The values leave out spin–orbit coupling."], "caution": "The crystal's structure or ground state is in some doubt; see the notes after the results.", "structure": {"cell": {"a": 4.54, "c": 18.695}, "sites": [["La", "2a", 0, 0, 0], ["La", "4e", 0, 0, 0.3533], ["Pt", "2b", 0, 0, 0.5], ["Te", "4e", 0, 0, 0.1741]], "relaxed_in": "r²SCAN+rVV10", "starting_structure": "a calculated one from the Alexandria database"}, "values": {"log_moment_slope_with_log_volume": null, "hydrostatic_bulk_modulus_GPa": 55.0}, "ground_state": {"method": "r²SCAN+rVV10", "program": "dft", "energy_above_hull_meV_per_atom": 71, "magnetic_order": "ferromagnetic", "kind_of_order_is_decided_in_this_method": false}, "notes_on_the_results": {"notes": ["With 2% less and more volume (steps of 0.02 in ln V), and the shape and atoms relaxed, in the same magnetic order, the pressure changes by +1.15 and −1.05 GPa, which is a bulk modulus of 55.0 GPa. Each 1% of volume changes a by 0.40% and c by 0.19%.", "The moments are too weak for a slope, at 0.030 μB per atom. From the squeezed cell to the stretched one, the integral of the spin density's size is 0.000, 0.030 and 0.031 μB per atom.", "The remaining notes are on the crystal's structure and ground state.", "The magnetic order is undecided, since the lowest states are too close to rank with confidence. DFT often gives a metal weak moments that the real one lacks, so this one's may not be real."]}, "run_times": {"this_property": ["r²SCAN+rVV10 relaxation in a fixed cell, 10 runs (6 atoms, 512 k-points, spin-polarised): from 27 s (3 steps) to 90 s (4 steps) on 16 vCPUs, summing to 9.2 min."]}}